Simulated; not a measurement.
{"formula": "Sr2CaO3", "space_group": "P-3m1", "property": "quasiparticle band gap", "method": {"name": "G₀W₀ from r²SCAN, without phonons or spin–orbit coupling, but for the values that name the coupling", "program": "dft", "known_error": "In our tests on 25 oxides such as SnO₂, CaO and LaAlO₃, G₀W₀ from r²SCAN missed 12 measured band gaps by 0.4 eV on average, either way, and lay 0.3 above 13 edges of absorption."}, "notes": ["For the gap with spin–orbit coupling, each band edge is moved as the coupling moves it in r²SCAN.", "Excitons absorb light below this gap: by some tens of meV in a covalent semiconductor, by up to several tenths of an eV in an oxide, and by 1 to 4 eV where molecular ions or separate groups, such as NO₂⁻ or VO₄³⁻, hold them.", "The DFT code gives the quasiparticle levels, and our own scripts extrapolate them in plane waves and k-points and interpolate them onto a denser mesh of k-points."], "values": {"band_gap_eV": 5.78, "gap_type": "indirect", "valence_top_at": "Γ", "conduction_bottom_at": "M", "least_direct_gap_eV": 6.01, "least_direct_gap_at": "M", "numerical_error_eV": 0.11, "quasiparticle_weight_at_valence_top": 0.77, "quasiparticle_weight_at_conduction_bottom": 0.85, "gap_between_the_same_states_in_r²SCAN_eV": 3.85, "gap_between_the_same_states_with_bare_exchange_eV": 13.4, "band_gap_with_spin_orbit_eV": 5.77, "least_direct_gap_with_spin_orbit_eV": 5.99}, "structure": {"cell": {"a": 3.561, "c": 8.746}, "sites": [["Sr", "2d", "1/3", "2/3", 0.327], ["Ca", "1a", 0, 0, 0], ["O", "1b", 0, 0, 0.5], ["O", "2d", "1/3", "2/3", 0.8459]], "relaxed_in": "r²SCAN", "starting_structure": "a calculated one from the Open Quantum Materials Database"}, "ground_state": {"method": "r²SCAN", "program": "dft", "energy_above_hull_meV_per_atom": 25, "band_gap_eV": 3.85, "magnetic_order": "none"}, "notes_on_the_results": {"notes": ["On 72 k-points, with the screening and the empty bands cut off at 100 eV, G₀W₀'s gap is an unconverged 5.20 eV. Extrapolating the mesh, from 32 and 72 points, changes that by +0.02 eV. Extrapolating the basis, by runs with harder PAW files and cutoffs of up to 260 eV on a coarser mesh, and by a remainder that is fitted to higher cutoffs in small cells, changes it by +0.57 eV. The numerical error is about ±0.11 eV, mostly from the basis.", "Spin–orbit coupling changes r²SCAN's gap by under 0.02 eV."]}, "run_times": {"this_property": ["G₀W₀@r²SCAN quasiparticle energies with their ground state, 6 runs (6 atoms): from 6 s (16 k-points, 242 bands, 100 eV screening cutoff) to 20 s (72 k-points, 242 bands, 100 eV screening cutoff) on 4 vCPUs (AMD EPYC), summing to 79 s.", "r²SCAN single point with band energies (6 atoms, 144 k-points, bands at 10 k-points): 5 s on 4 vCPUs (AMD EPYC).", "r²SCAN+SOC single point with band energies (6 atoms, 144 k-points, with a search for the band edges over many further k-points): 7 s on 16 vCPUs (AMD EPYC).", "Together these used 7.5 vCPU-minutes."]}}